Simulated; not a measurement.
{"formula": "PdS6Br2", "space_group": "P-1", "property": "effective masses", "method": {"name": "r²SCAN+rVV10 without spin–orbit coupling or phonons, as the bare bands' conductivity masses, averaged over each edge's carriers at 300 K", "program": "The DFT code and BoltzTraP2 26.3.1"}, "notes": ["A carrier's mass is the harmonic mean over directions.", "The distance to the next band is the least at one k-point, among the states within 0.1 eV of the edge.", "Coordinates of k are in the reciprocal axes of the conventional cell.", "The remaining notes are on the crystal's structure and ground state.", "In our tests on compounds of Rh, Ir, Pd, Pt or Au with oxygen or a halogen, the gap in r²SCAN+rVV10 was typically 30 to 50% narrower than HSE06's, which may itself be too wide."], "caution": "Some of these results are doubtful; see the notes after them.", "structure": {"cell": {"a": 4.262, "b": 7.251, "c": 7.703, "alpha": 64.25, "beta": 85.54, "gamma": 82.88}, "sites": [["Pd", "1a", 0, 0, 0], ["S", "2i", 0.0601, 0.513, 0.7399], ["S", "2i", 0.1373, 0.2373, 0.4902], ["S", "2i", 0.1429, 0.7264, 0.2859], ["Br", "2i", 0.4073, 0.832, 0.8572]], "relaxed_in": "r²SCAN+rVV10", "starting_structure": "a calculated one, made by putting other elements into a structure from the Materials Project or the Crystallography Open Database and relaxing it with the learned potential PET-OMat"}, "values": {"electron_mass_mₑ": 1.4, "electron_masses_by_direction_mₑ": {"at 17° from [1−10]": 0.52, "at 12° from [01−1]": 4.9, "at 25° from [101]": 13}, "electron_density_of_states_mass_mₑ": 4.1, "effective_density_of_conduction_states_at_300_K_per_cm3": 2.1e+20, "conduction_bottom_at": "zone-boundary point k = (0.5, 0.5, 0.5)", "distance_to_the_next_conduction_band_eV": 0.9, "hole_mass_mₑ": 1.5, "hole_masses_by_direction_mₑ": {"at 26° from [1−11]": 0.87, "at 12° from [11−1]": 1.9, "at 15° from [011]": 2.7}, "hole_density_of_states_mass_mₑ": 1.7, "effective_density_of_valence_states_at_300_K_per_cm3": 5.4e+19, "valence_top_at": "zone-boundary point k = (0.5, 0.5, 0.5)", "distance_to_the_next_valence_band_eV": 0.08}, "ground_state": {"method": "r²SCAN+rVV10", "program": "dft", "energy_above_hull_meV_per_atom": 10, "magnetic_order": "none"}, "notes_on_the_results": {"notes": ["The gap of these bands, 1.19 eV, is well under HSE06's with spin–orbit coupling, 2.05, so their edges may be other states than the real ones, or have other shapes."], "on_the_method": {"known_error": "These bands' gap is far from HSE06's, which our tests don't cover, and a light band's mass can then be off by a factor of two or more."}}, "run_times": {"this_property": ["r²SCAN+rVV10 single point with band energies, 5 runs (9 atoms, 48 k-points): from 4 s (bands at 136 k-points) to 8 s (bands at 292 k-points) on 16 vCPUs, summing to 26 s.", "BoltzTraP2, band interpolation and Boltzmann transport (9 atoms, 3 bands, 655 irreducible k-points): 8 s on 4 vCPUs (AMD EPYC).", "Together these used 7.5 vCPU-minutes."]}}